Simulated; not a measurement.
{"formula": "Rh5AgZn6", "space_group": "Immm", "property": "electric field gradients and quadrupole couplings", "method": {"name": "r²SCAN", "program": "dft", "known_error": "In our tests on 74 crystals, 83 quadrupole couplings of various elements lay typically 10% from the measured ones, and within 25% four times in five, though small ones can be far off."}, "notes": ["The gradients are for atoms at rest. Vzz is the tensor's principal value of largest size. A coupling is the size of eQVzz/h, for the isotope's tabulated quadrupole moment Q (Stone, IAEA, INDC(NDS)-0833, 2021). A site's number counts its element's sites in the structure's order."], "caution": "Some of these results are doubtful; see the notes after them.", "values": {"sites": {"Rh1": {"Vzz_1e21_V_per_m2": 1.95, "asymmetry": 0.02}, "Rh2": {"Vzz_1e21_V_per_m2": -1.45, "asymmetry": 0.38}, "Rh3": {"Vzz_1e21_V_per_m2": 0.91, "asymmetry": 0.65}, "Ag": {"Vzz_1e21_V_per_m2": -2.1, "asymmetry": 0.49}, "Zn1": {"Vzz_1e21_V_per_m2": 1.93, "asymmetry": 0.71, "Vzz_axis": "along a", "isotope": "67Zn", "quadrupole_coupling_size_MHz": 5.7, "highest_NQR_line_MHz": 1.58}, "Zn2": {"Vzz_1e21_V_per_m2": 1.67, "asymmetry": 0.07, "Vzz_axis": "along its bonds to Ag and Rh", "isotope": "67Zn", "quadrupole_coupling_size_MHz": 4.93, "highest_NQR_line_MHz": 1.48}}}, "structure": {"cell": {"a": 4.235, "b": 6.053, "c": 12.703}, "sites": [["Rh", "2a", 0, 0, 0], ["Rh", "4i", 0, 0, 0.3396], ["Rh", "4j", 0.5, 0, 0.168], ["Ag", "2d", 0.5, 0, 0.5], ["Zn", "4h", 0, 0.2639, 0.5], ["Zn", "8l", 0, 0.2427, 0.171]], "relaxed_in": "r²SCAN", "starting_structure": "a calculated one from the Alexandria database"}, "ground_state": {"method": "r²SCAN", "program": "dft", "energy_above_hull_meV_per_atom": 0, "magnetic_order": "none"}, "notes_on_the_results": {"notes": ["At Rh1, Rh2, Rh3 and Ag, a coarser mesh of k-points may change the gradient by up to a quarter, or by 0.04 × 10²¹ V/m² where it is small."]}, "run_times": {"this_property": ["r²SCAN single point with electric field gradients (12 atoms, 1,125 k-points): 17 s on 16 vCPUs (AMD EPYC).", "r²SCAN single point with electric field gradients (12 atoms, 540 k-points): 31 s on 4 vCPUs (AMD EPYC).", "Together these used 6.6 vCPU-minutes."]}}